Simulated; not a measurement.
{"formula": "BaNiAl4", "space_group": "Pmma", "property": "plasma frequency and Fermi velocity", "method": {"name": "r²SCAN", "program": "The DFT code and BoltzTraP2 26.3.1", "known_error": "In our tests on 28 metals, its plasma frequencies missed the measured ones by 13% in the median and were mostly too high, most of all in the magnets Fe and FeSn, at 1.7 and 2.6 times the measured."}, "notes": ["BoltzTraP2 interpolated the bands from 380 irreducible k-points. The sums over the Fermi surface are at 300 K, without spin–orbit coupling. The plasma frequency is Drude's, unscreened. All electrons are taken to have one mean free path λ, which isn't calculated. Correlations that make electrons heavier are left out."], "structure": {"cell": {"a": 7.771, "b": 4.002, "c": 8.016}, "sites": [["Ba", "2e", 0.25, 0, 0.4144], ["Ni", "2e", 0.25, 0, 0.8484], ["Al", "2a", 0, 0, 0], ["Al", "2f", 0.25, 0.5, 0.0567], ["Al", "4j", 0.0745, 0.5, 0.761]], "relaxed_in": "r²SCAN", "starting_structure": "a calculated one from the Alexandria database"}, "values": {"plasma_frequency_eV": 3.13, "rms_fermi_velocity_1e5_m_per_s": 5.11, "resistivity_times_mean_free_path_1e-16_ohm_m2": 27.2, "lowest_plasma_frequency_eV": 3.0, "highest_plasma_frequency_eV": 3.2, "resistivity_times_mean_free_path_along_best_axis_1e-16_ohm_m2": 24.9, "resistivity_times_mean_free_path_along_worst_axis_1e-16_ohm_m2": 28.9}, "ground_state": {"method": "r²SCAN", "program": "dft", "energy_above_hull_meV_per_atom": 24, "magnetic_order": "none"}, "notes_on_the_results": {"notes": ["The plasma frequency is 3.20 eV along c, 3.18 along b and 3.00 along a, with a root mean square of 3.13. On their own k-mesh, these sums have 0.30 states per eV and atom at the Fermi level.", "The resistivity times λ is 24.9 × 10⁻¹⁶ Ω m² along c, 28.1 along a and 28.9 along b, with a harmonic mean of 27.2."]}, "run_times": {"this_property": ["r²SCAN single point with band energies, 5 runs (12 atoms, 192 k-points): from 7 s (bands at 63 k-points) to 13 s (bands at 320 k-points) on 16 vCPUs (AMD EPYC), summing to 54 s.", "BoltzTraP2, band interpolation and Boltzmann transport, 3 runs (12 atoms, 5 bands): from 4 s (380 irreducible k-points) to 5 s (150 irreducible k-points) on 4 vCPUs (Intel Xeon), summing to 14 s.", "Together these used 15 vCPU-minutes."]}}